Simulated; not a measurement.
{"formula": "BaSnP2", "space_group": "C2/c", "property": "electric field gradients and quadrupole couplings", "method": {"name": "r²SCAN+rVV10", "program": "dft", "known_error": "In our tests on 74 crystals, 83 quadrupole couplings of various elements lay typically 10% from the measured ones, and within 25% four times in five, though small ones can be far off."}, "notes": ["The gradients are for atoms at rest. Vzz is the tensor's principal value of largest size. A coupling is the size of eQVzz/h, for the isotope's tabulated quadrupole moment Q (Stone, IAEA, INDC(NDS)-0833, 2021). A site's number counts its element's sites in the structure's order.", "Spin–orbit coupling is left out, which can move the gradients at and beside Sn. In our tests it moved some heavy elements' by next to nothing, and Bi's in Bi₂Se₃ by over half.", "The remaining notes are on the crystal's structure and ground state.", "The gap in r²SCAN+rVV10 is typically 20 to 30% too narrow, by our tests."], "structure": {"cell": {"a": 11.195, "b": 11.154, "c": 15.072, "beta": 100.62}, "sites": [["Ba", "8f", 0.0204, 0.1735, 0.3908], ["Ba", "8f", 0.2053, 0.4523, 0.1196], ["Sn", "8f", 0.1019, 0.1866, 0.6552], ["Sn", "8f", 0.1454, 0.4364, 0.8418], ["P", "4e", 0, 0.4152, 0.25], ["P", "4e", 0, 0.9491, 0.25], ["P", "8f", 0.0291, 0.3324, 0.9461], ["P", "8f", 0.1875, 0.0434, 0.5538], ["P", "8f", 0.2344, 0.1943, 0.2478]], "relaxed_in": "r²SCAN+rVV10", "starting_structure": "a calculated one from the Alexandria database"}, "values": {"sites": {"Ba1": {"Vzz_1e21_V_per_m2": -3.48, "asymmetry": 0.58, "Vzz_axis": "at 30° to its shortest bond (to P)", "isotope": "137Ba", "quadrupole_coupling_size_MHz": 19.9, "highest_NQR_line_MHz": 10.5}, "Ba2": {"Vzz_1e21_V_per_m2": -2.49, "asymmetry": 0.44, "Vzz_axis": "at 23° to its shortest bond (to P)", "isotope": "137Ba", "quadrupole_coupling_size_MHz": 14.2, "highest_NQR_line_MHz": 7.34}, "Sn1": {"Vzz_1e21_V_per_m2": 2.23, "asymmetry": 0.6}, "Sn2": {"Vzz_1e21_V_per_m2": -2.5, "asymmetry": 0.65}, "P1": {"Vzz_1e21_V_per_m2": -9.36, "asymmetry": 0.43}, "P2": {"Vzz_1e21_V_per_m2": -7.28, "asymmetry": 0.59}, "P3": {"Vzz_1e21_V_per_m2": -8.59, "asymmetry": 0.46}, "P4": {"Vzz_1e21_V_per_m2": -7.61, "asymmetry": 0.67}, "P5": {"Vzz_1e21_V_per_m2": -8.3, "asymmetry": 0.59}}}, "ground_state": {"method": "r²SCAN+rVV10", "program": "dft", "energy_above_hull_meV_per_atom": 21, "magnetic_order": "none"}, "run_times": {"this_property": ["r²SCAN+rVV10 single point with electric field gradients (32 atoms, 48 k-points): 31 s on 16 vCPUs (Intel Xeon)."]}}